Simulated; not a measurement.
{"formula": "Cu2InAlS4", "space_group": "I-4", "property": "surface energy and band edges", "of": {"face": "(1 0 1)", "terminations": ["Cu, with S at 0.48 Å and Cu at 1.21 Å beneath it as cut", "S, with Al at 0.69 Å beneath it as cut"]}, "method": {"name": "r²SCAN on a slab, with HSE06 for the band edges that are marked so", "program": "dft", "known_error": "In our tests on ten faces, ionisation energies were on average 0.4 eV off in HSE06 and 0.8 in r²SCAN, and up to 1.1 and 1.7 too low (MgO), and seven faces' affinities 0.3 and 0.4 eV off on average, and up to 0.9 and 1.2; the surface energy is untested."}, "notes": ["The cut breaks 9.2 Cu–S (2.30 to 2.32 Å) and 3.1 Al–S (2.27 Å) bonds per nm², for the two new faces together.", "The slab's two sides differ, so its energy and stress are their means, and any pair of numbers is in the order of the terminations.", "The slab is bare and stoichiometric. A learned potential (PET-OMat) chose its cut and starting positions, from which r²SCAN relaxed it, with its middle held. A reconstruction may have been missed.", "The remaining notes are on the crystal's structure and ground state.", "r²SCAN puts Cu's and Ag's filled d levels too high, so such a compound's gap is typically 0.6 to 1.1 eV too narrow, and can close."], "caution": "Some of these results are doubtful; see the notes after them.", "values": {"mean_surface_energy_J_per_m2": 0.59, "ionisation_energy_eV": [5.37, 5.54], "electron_affinity_eV": [4.19, 4.37], "ionisation_energy_hse06_eV": [6.06, 6.22], "electron_affinity_hse06_eV": [3.99, 4.15], "mean_tensile_surface_stress_averaged_over_directions_N_per_m": -0.1, "outer_atoms_move_out_from_slab_middle_A": [{"Cu": -0.84}, {"S": -0.06}]}, "structure": {"cell": {"a": 5.406, "c": 10.805}, "sites": [["Cu", "2a", 0, 0, 0], ["Cu", "2c", 0, 0.5, 0.25], ["In", "2b", 0, 0, 0.5], ["Al", "2d", 0, 0.5, 0.75], ["S", "8g", 0.2319, 0.2399, 0.8674]], "relaxed_in": "r²SCAN", "starting_structure": "a calculated one from the Materials Project", "slab": {"atoms": 40, "thickness_A": 24.2, "surface_cell": {"a": 5.41, "b": 6.62, "gamma": 114.1}}}, "ground_state": {"method": "r²SCAN", "program": "dft", "energy_above_hull_meV_per_atom": 5, "magnetic_order": "none"}, "notes_on_the_results": {"notes": ["Relaxing moves Cu atoms by up to 1.0 Å, so the values are of a face that has rearranged, and may no longer end as it was cut.", "Another cut of this face gives 0.54 J/m², as the mean of its two sides."]}, "run_times": {"this_property": ["The learned potential PET-OMat, first guess at the structure, which DFT may not use (8 atoms): 10 s on 4 vCPUs (Intel Xeon).", "The learned potential PET-OMat, screening and relaxations of candidate slabs, 4 runs (at most 128 atoms): from 51 s (1 face) to 5.0 min (14 faces) on 16 vCPUs, summing to 9.7 min.", "r²SCAN single point, 15 runs: from 16 s (24 atoms, 16 k-points, cell with vacuum) to 3.0 min (72 atoms, 40 k-points, cell with vacuum) on 16 vCPUs (AMD EPYC), summing to 12 min.", "r²SCAN single point, 5 runs: from 13 s (8 atoms, 96 k-points) to 22 s (24 atoms, 6 k-points, cell with vacuum) on 4 vCPUs (AMD EPYC), summing to 90 s.", "r²SCAN single point, 5 runs: from 6 s (8 atoms, 80 k-points) to 73 s (24 atoms, 16 k-points, cell with vacuum) on 4 vCPUs, summing to 3.2 min.", "r²SCAN single point (48 atoms, 12 k-points, cell with vacuum): 4 s on one H100 GPU.", "r²SCAN relaxation in a fixed cell, 2 runs (24 atoms, 9 k-points, cell with vacuum): 34 s (5 steps) and 2.1 min (6 steps) on 4 vCPUs.", "r²SCAN relaxation in a fixed cell (48 atoms, 6 k-points, cell with vacuum, 5 steps): 47 s on 16 vCPUs (Intel Xeon).", "r²SCAN relaxation in a fixed cell, 5 runs (cell with vacuum): from 16 s (24 atoms, 9 k-points, 5 steps) to 85 s (72 atoms, 10 k-points, 5 steps) on 16 vCPUs (AMD EPYC), summing to 3.0 min.", "r²SCAN single point with band energies, 4 runs (cell with vacuum): from 51 s (40 atoms, 16 k-points, bands at 20 k-points) to 2.4 min (72 atoms, 12 k-points, bands at 22 k-points) on 16 vCPUs (AMD EPYC), summing to 5.4 min.", "r²SCAN single point with band energies, 2 runs (8 atoms, bands at 1 k-point): 7 s (4×4×4 k-mesh) and 8 s (5×5×5 k-mesh) on 4 vCPUs (AMD EPYC).", "HSE06 single point (8 atoms, 5×5×5 k-mesh): 12 s on 16 vCPUs (AMD EPYC).", "HSE06 single point, 4 runs (cell with vacuum): from 27 s (24 atoms, 4 k-points) to 3.0 min (48 atoms, 6 k-points) on 16 vCPUs (AMD EPYC), summing to 4.6 min.", "Together these used 10 vCPU-hours and 4 s of an H100.", "These runs were for 5 cuts of its faces together."]}}